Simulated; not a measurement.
{"formula": "CaMnF6", "space_group": "C2/m", "property": "band gap and magnetic moments under pressure", "method": {"name": "r²SCAN+U (U = 1.7 eV on Mn), from cells of slightly less and more volume with the shape and atoms relaxed, at 0 K", "program": "dft", "known_error": "In our tests of r²SCAN on nine mostly stiff crystals without moments, the gap's dE/d ln V was on average 1.0 eV from the measured one and its dE/dP 7 meV per GPa, though a soft crystal's error per GPa can be many times that, and those tests say nothing of a magnet's slopes."}, "notes": ["The remaining notes are on the crystal's structure and ground state.", "In our tests on five chlorides and bromides, the gap in r²SCAN with a U was up to 1.5 eV too narrow. We have tested no fluoride, whose gap may be several eV too narrow.", "r²SCAN+U can choose the wrong magnetic order, or give one to a crystal that really has none."], "caution": "Some of these results are doubtful; see the notes after them.", "structure": {"cell": {"a": 9.417, "b": 5.731, "c": 5.469, "beta": 124.72}, "sites": [["Ca", "2a", 0, 0, 0], ["Mn", "2d", 0, 0.5, 0.5], ["F", "4i", 0.2798, 0, 0.3948], ["F", "8j", 0.0558, 0.2771, 0.7746]], "relaxed_in": "r²SCAN+U (U = 1.7 eV on Mn)", "starting_structure": "a calculated one from the Alexandria database"}, "values": {"gap_slope_with_pressure_meV_per_GPa": null, "gap_slope_with_log_volume_eV": null, "least_direct_gap_slope_with_log_volume_eV": null, "log_moment_slope_with_log_volume": null, "hydrostatic_bulk_modulus_GPa": null}, "ground_state": {"method": "r²SCAN+U", "program": "dft", "energy_above_hull_meV_per_atom": 6, "band_gap_eV": 3.92, "magnetic_order": "antiferromagnetic", "kind_of_order_is_decided_in_this_method": false}, "notes_on_the_results": {"notes": ["Under pressure the cell has a strain that costs next to nothing, so no slope is given.", "Its elastic constants didn't settle whether the structure is mechanically stable, and these results are for it with its symmetry kept.", "The remaining notes are on the crystal's structure and ground state.", "The crystal's relaxation moved far from the starting structure.", "The crystal lies 6 meV per atom above another structure of this formula, one from the Materials Project in space group R-3.", "The magnetic order is undecided, since the lowest states are too close to rank with confidence.", "The gap depends on the order: in r²SCAN+U and on the same k-points, another state, with a net moment of 3.0 μB per formula unit, has a gap that is 0.08 eV narrower."]}, "run_times": {"this_property": ["r²SCAN+U relaxation in a fixed cell, 7 runs (16 atoms, 168 k-points, spin-polarised): from 24 s (1 step) to 85 s (6 steps) on 16 vCPUs (Intel Xeon), summing to 6.6 min."]}}